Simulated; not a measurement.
{"property": "hyperfine couplings of a paramagnetic defect, as ESR and ENDOR would see them", "host": "silicon", "formula": "Si", "defect": "Se on a site of Si next to an interstitial Ni", "symbol": "Se_Si–Ni_i", "charge": 1, "spin_S": "1/2", "method": "Every coupling is calculated by DFT, and not measured, in the plane-wave PAW program VASP 6.6.1 (a patched build), with the tensors as in Szász, Hornos, Marsman and Gali (Phys. Rev. B 88, 075202). Each is under its method's name: the screened hybrid HSE06; DD-PBE0, an unscreened hybrid with a share of 1/ε∞ = 0.089 of exact exchange (with ε∞ from HSE06 in our DFT code); the meta-GGA r²SCAN; or the GGA PBEsol. With less exact exchange a trapped carrier tends to spread further. The cell has 216 sites, on r²SCAN's lattice from our DFT code, with the Γ point alone, a cutoff of 450 eV and the PAW files Ni_pv, Se_GW and Si_GW. The starting structure and the spin came from an earlier search over sites, shapes and spins, in r²SCAN and HSE06 in our DFT code. HSE06 relaxed it at that spin, aiming at forces under 0.05 eV/Å. Each method was then made self-consistent at that one structure and spin, from HSE06's orbitals. To show the one k-point's error, which is probably smaller in the hybrids, PBEsol was also run on a 2×2×2 Monkhorst–Pack mesh. The contact term includes VASP's perturbative term for the core's polarisation at Ni, which VASP finds with a GGA's potential in every method. It leaves out the frozen core's polarisation at Se and Si. The calculation is scalar-relativistic, with no spin–orbit coupling, and so has no g shift and no orbital term. It has no vibrations either. Nuclear spins, moments and abundances are from EasySpin's table, after Stone (IAEA INDC(NDS)-0658 and 0650).", "lab_check": "For transition-metal guests' own nuclei, the method missed its check against 28 measured couplings: HSE06's median error in a coupling's size was 39%, with 8 within 30%. DD-PBE0's was 39%, r²SCAN's 51% and PBEsol's 48%. Even the 16 d³ and d⁵ ions of V to Fe, which have little orbital moment, were all too small in size in HSE06, by 30 to 57%. The 5 d⁷ and d⁸ ions of Co, Ni and Cu, whose orbital term is left out, were all too large, by 15 to 216%. For nuclei other than transition-metal guests' own, the method passed its check against 73 measured couplings of 45 centres: HSE06's median error in a coupling's size was 7%, with 65 within 30%. DD-PBE0's was 7%, r²SCAN's 10% and PBEsol's 19%. HSE06's median error in 16 measured quadrupole couplings' sizes was 8%, and 58 of 71 centres had the point group of their source's model. Signs weren't checked, and many of the measured values were read from abstracts or from others' tables. Another 8 measured centres have no finished calculation.", "known_error": "In tests in HSE06 on a few centres, the largest coupling of the atom with the most spin changed by up to 7% in a cell twice as large (5 centres, in SiC, AlN, Si₃N₄ and HfO₂), by up to 3% with a higher cutoff and finer grids (9 centres), and by under 1% when relaxed further (10). In the first two of those tests, weaker couplings changed by up to 11% and 6%. All of those were at the Γ point. For five more centres in smaller cells of InGaZnO₄, In₂O₃ and ZnO, three of them at a mean-value point, the higher cutoff and finer grids changed none by over 4%. In narrower gaps the spin reaches further, and the errors are larger: for Se⁺ in Si, in PBEsol, 512 sites on a mesh changed the nearest Si's coupling by about 20%, and a weaker one by over a factor of two. Each PAW file was tested on a few small radicals or free ions, against all-electron X2C in PySCF in the same functional, with the coupling's operator by our own code. Each isotope below has VASP's error in a for the worst test with s-like spin, and for the worst with pure p or d spin, whose a comes from polarisation alone, where there was such a test. Those errors are percentages of the all-electron HSE06 value, and a positive one lies on the side away from zero. With p or d spin, much of r²SCAN's and PBEsol's difference from HSE06 in a is this error in the core's treatment, so b and the atoms' spins compare the functionals more fairly. The field gradients weren't tested in that way. Quadrupole couplings of B, Zn, Ga, Ge and In may be somewhat off. Searching 61 defects again, with three times the random moves, found a lower state at 7 of their 183 stable charges (4%).", "definitions": "Couplings are for H = S·A·I, with the state's whole spin S, and include the sign of the isotope's magnetic moment. The isotropic part a is the contact term. The axial part b is half of the dipolar principal value of largest size, so an axial tensor has a + 2b along its axis and a − b across it. At g = 2, 28.0 MHz splits a line by 1 mT. Vzz is the electric field gradient's principal value of largest size, and η is |Vxx − Vyy|/|Vzz|. In the methods other than HSE06, b and Vzz are from the principal values whose axes lie nearest to HSE06's. An atom's spin is the net spin, in electrons, of all the space that is nearer to it than to any other atom, so a vacancy's is shared among its neighbours. The parts by angular momentum are those within its PAW sphere, which misses much of a diffuse orbital and can take in some of a neighbour's. Places are in Å from the defect's middle. They and the axes are in the Cartesian frame of the primitive cell below. A small v is a vacancy.", "notes": ["In HSE06 12% of the net spin lies on the half of the cell's atoms that are furthest from the defect and from its main spins, so its couplings probably depend on the cell's size."], "structure_in_HSE06": {"in_words": "One Ni lies between the sites, with 5 Si at 2.31 to 2.41 Å and 1 Se at 2.43 Å. One Se lies on a 4-fold site of Si, with 1 Ni at 2.43 Å and 4 Si at 2.46 to 2.68 Å. Those two atoms are 2.43 Å apart.", "atoms_as_element_x_y_z_spin": ["Ni 0.24 1.17 -0.24 0.08", "Se -0.24 -1.17 0.24 0.05", "Si 1.23 0.49 1.73 0.09", "Si -1.73 0.49 -1.24 0.09", "Si 1.13 3.14 -1.13 0.01", "Si 2.54 1.74 0.21 0.01", "Si -0.21 1.74 -2.54 0.01", "Si 1.21 -2.52 -1.21 0.10", "Si -1.72 -2.51 1.72 0.13", "Si -1.60 3.09 1.60 0.01"]}, "spin_on_all_atoms_by_element": {"HSE06": {"Ni": 0.08, "Se": 0.05, "Si": 0.88}, "DD-PBE0": {"Ni": 0.08, "Se": 0.05, "Si": 0.88}, "r²SCAN": {"Ni": 0.07, "Se": 0.04, "Si": 0.88}, "PBEsol": {"Ni": 0.08, "Se": 0.05, "Si": 0.87}, "PBEsol on the mesh": {"Ni": 0.07, "Se": 0.05, "Si": 0.88}}, "isotopes": {"⁷⁷Se": {"I": "1/2", "γ/2π_MHz/T": 8.157, "natural_abundance_percent": 7.63, "tests_on_radicals": {"with s-like spin": {"all_electron_a_in_HSE06_MHz": 1098, "VASP's_error_percent": {"HSE06": 2, "r²SCAN": -3, "PBEsol": 5}}, "with pure p spin": {"all_electron_a_in_HSE06_MHz": -26.3, "VASP's_error_percent": {"HSE06": 36, "r²SCAN": 220, "PBEsol": -86}}, "VASP's_error_in_b_in_HSE06_percent": 2}}, "⁶¹Ni": {"I": "3/2", "γ/2π_MHz/T": -3.811, "Q_barn": 0.162, "natural_abundance_percent": 1.1399, "tests_on_radicals": {"with pure d spin": {"all_electron_a_in_HSE06_MHz": 123, "VASP's_error_percent": {"HSE06": -24, "r²SCAN": -6, "PBEsol": -15}}, "VASP's_error_in_b_in_HSE06_percent": 5}}, "²⁹Si": {"I": "1/2", "γ/2π_MHz/T": -8.465, "natural_abundance_percent": 4.6832, "tests_on_radicals": {"with s-like spin": {"all_electron_a_in_HSE06_MHz": -416, "VASP's_error_percent": {"HSE06": 1, "r²SCAN": -5, "PBEsol": 2}}, "with pure p spin": {"all_electron_a_in_HSE06_MHz": -145, "VASP's_error_percent": {"HSE06": 3, "r²SCAN": -15, "PBEsol": 8}}, "VASP's_error_in_b_in_HSE06_percent": -1}}}, "about_the_shells": "No symmetry was imposed on the runs. The approximate point group has those of the crystal's operations that keep the nearby atoms within 0.07 Å (0.2 Å in a flexible network, if its bonds match), and the main spins and their couplings within 15%, in HSE06 or on a mesh if one was run. Spins and tensors are averaged over it, since the supercell and its k-point often have less symmetry than the defect. Where they split like nuclei by more than that, the group found is too low. A shell is the nuclei of one element that lie about as far from the defect's middle and whose principal values match within about 5% of the largest, by symmetry or by chance. Its values are their mean, and its place, neighbours and axis are those of one of them. Only the defect's own atoms, those with the most spin and the most strongly coupled are given, and none that lies nearly as close to the defect's image in the next cell. The values are for one frozen structure, whose spin can be gathered on fewer atoms than ESR finds. A real centre that hops or tunnels between like distortions shows their average, and one on another of the host's sites may differ.", "approximate_point_group": "Cs", "shells": [{"nucleus": "⁷⁷Se", "count": 1, "role": "the defect's own", "place_Å": "-0.24 -1.17 0.24", "from_the_nearest_atom_with_the_most_spin_Å": 2.49, "neighbours": "1 Ni at 2.43 Å and 4 Si at 2.46 to 2.68 Å", "spin_on_each_atom": {"HSE06": 0.046, "DD-PBE0": 0.049, "r²SCAN": 0.043, "PBEsol": 0.051, "PBEsol on the mesh": 0.053}, "spin_in_its_sphere_in_HSE06": {"s": 0.054, "p": -0.014, "d": 0.002}, "isotropic_a_MHz": {"HSE06": 1860, "DD-PBE0": 1676, "r²SCAN": 1709, "PBEsol": 1398, "PBEsol on the mesh": 1509}, "axial_b_MHz": {"HSE06": -6.71, "DD-PBE0": -5.61, "r²SCAN": -8.02, "PBEsol": -4.48, "PBEsol on the mesh": -4.16}, "principal_values_in_HSE06_MHz": [1871, 1863, 1847], "axis_of_b_in_HSE06": "0.67 0.30 -0.67"}, {"nucleus": "⁶¹Ni", "count": 1, "role": "the defect's own", "place_Å": "0.24 1.17 -0.24", "from_the_nearest_atom_with_the_most_spin_Å": 4.6, "neighbours": "5 Si at 2.31 to 2.41 Å and 1 Se at 2.43 Å", "spin_on_each_atom": {"HSE06": 0.077, "DD-PBE0": 0.077, "r²SCAN": 0.073, "PBEsol": 0.077, "PBEsol on the mesh": 0.071}, "spin_in_its_sphere_in_HSE06": {"s": 0.02, "p": 0.002, "d": 0.026}, "isotropic_a_MHz": {"HSE06": -158, "DD-PBE0": -162, "r²SCAN": -173, "PBEsol": -151, "PBEsol on the mesh": -154}, "core's_part_of_a_in_HSE06_MHz": 1.21, "axial_b_MHz": {"HSE06": 3.52, "DD-PBE0": 3.17, "r²SCAN": 2.69, "PBEsol": 3.22, "PBEsol on the mesh": 2.55}, "principal_values_in_HSE06_MHz": [-163, -160, -151], "axis_of_b_in_HSE06": "0.67 -0.32 -0.67", "quadrupole_coupling_eQVzz/h_MHz": {"HSE06": -7.47, "DD-PBE0": -5.74, "r²SCAN": -4.79, "PBEsol": -4.55, "PBEsol on the mesh": -4.26}, "η_in_HSE06": 0.01}, {"nucleus": "²⁹Si", "count": 1, "role": "the one with the most spin in HSE06", "place_Å": "-1.72 -2.51 1.72", "neighbours": "3 Si at 2.33 to 2.34 Å and 1 Se at 2.49 Å", "spin_on_each_atom": {"HSE06": 0.131, "DD-PBE0": 0.124, "r²SCAN": 0.134, "PBEsol": 0.105, "PBEsol on the mesh": 0.113}, "spin_in_its_sphere_in_HSE06": {"s": 0.004, "p": 0.047}, "isotropic_a_MHz": {"r²SCAN": -42.0, "PBEsol": -20.0, "PBEsol on the mesh": -27.5}, "axial_b_MHz": {"HSE06": -15.1, "DD-PBE0": -14.6, "r²SCAN": -15.7, "PBEsol": -12.5, "PBEsol on the mesh": -13.4}, "principal_values_in_HSE06_MHz": [-59.7, -14.6, -14.1], "axis_of_b_in_HSE06": "0.59 0.55 -0.59"}, {"nucleus": "²⁹Si", "count": 1, "place_Å": "1.21 -2.52 -1.21", "from_the_nearest_atom_with_the_most_spin_Å": 4.14, "neighbours": "3 Si at 2.33 to 2.35 Å and 1 Se at 2.46 Å", "spin_on_each_atom": {"HSE06": 0.098, "DD-PBE0": 0.093, "r²SCAN": 0.099, "PBEsol": 0.082, "PBEsol on the mesh": 0.086}, "spin_in_its_sphere_in_HSE06": {"s": 0.003, "p": 0.034}, "isotropic_a_MHz": {"HSE06": -18.2, "DD-PBE0": -15.7, "r²SCAN": -25.9, "PBEsol": -13.7, "PBEsol on the mesh": -17.3}, "axial_b_MHz": {"HSE06": -11.0, "DD-PBE0": -10.7, "r²SCAN": -11.2, "PBEsol": -9.25, "PBEsol on the mesh": -9.9}, "principal_values_in_HSE06_MHz": [-40.3, -7.36, -6.96], "axis_of_b_in_HSE06": "0.60 -0.53 -0.60"}, {"nucleus": "²⁹Si", "count": 2, "place_Å": "-1.73 0.49 -1.24", "from_the_nearest_atom_with_the_most_spin_Å": 4.21, "neighbours": "1 Ni at 2.31 Å, 3 Si at 2.34 to 2.36 Å and 1 Se at 2.68 Å", "spin_on_each_atom": {"HSE06": 0.086, "DD-PBE0": 0.077, "r²SCAN": 0.084, "PBEsol": 0.062, "PBEsol on the mesh": 0.072}, "spin_in_its_sphere_in_HSE06": {"s": 0.002, "p": 0.032}, "isotropic_a_MHz": {"r²SCAN": -21.3, "PBEsol": -8.3, "PBEsol on the mesh": -11.9}, "axial_b_MHz": {"HSE06": -10.5, "DD-PBE0": -9.56, "r²SCAN": -10.5, "PBEsol": -7.69, "PBEsol on the mesh": -9.03}, "principal_values_in_HSE06_MHz": [-37.4, -6.16, -5.62], "axis_of_b_in_HSE06": "0.64 -0.52 0.56"}, {"nucleus": "²⁹Si", "count": 1, "place_Å": "2.51 4.45 -2.51", "from_the_nearest_atom_with_the_most_spin_Å": 9.17, "neighbours": "4 Si at 2.35 to 2.36 Å", "spin_on_each_atom": {"HSE06": 0.009, "DD-PBE0": 0.01, "r²SCAN": 0.011, "PBEsol": 0.011, "PBEsol on the mesh": 0.009}, "spin_in_its_sphere_in_HSE06": {"s": 0.002, "p": 0.003}, "isotropic_a_MHz": {"PBEsol": -20.0, "PBEsol on the mesh": -14.7}, "axial_b_MHz": {"HSE06": -0.89, "DD-PBE0": -1.0, "r²SCAN": -1.1, "PBEsol": -1.22, "PBEsol on the mesh": -0.88}, "principal_values_in_HSE06_MHz": [-17.4, -14.7, -14.6], "axis_of_b_in_HSE06": "0.64 0.42 -0.64"}, {"nucleus": "²⁹Si", "count": 2, "place_Å": "-5.70 -6.47 0.24", "from_the_nearest_atom_with_the_most_spin_Å": 5.8, "neighbours": "4 Si at 2.35 to 2.36 Å", "spin_on_each_atom": {"HSE06": 0.007, "DD-PBE0": 0.007, "r²SCAN": 0.007, "PBEsol": 0.007, "PBEsol on the mesh": 0.008}, "spin_in_its_sphere_in_HSE06": {"s": 0.002, "p": 0.001}, "isotropic_a_MHz": {"PBEsol": -16.5, "PBEsol on the mesh": -11.4}, "axial_b_MHz": {"HSE06": -0.48, "DD-PBE0": -0.5, "r²SCAN": -0.53, "PBEsol": -0.51, "PBEsol on the mesh": -0.63}, "principal_values_in_HSE06_MHz": [-17.0, -15.6, -15.5], "axis_of_b_in_HSE06": "0.61 0.49 0.63"}, {"nucleus": "²⁹Si", "count": 2, "place_Å": "-1.62 3.10 -3.84", "from_the_nearest_atom_with_the_most_spin_Å": 7.89, "neighbours": "4 Si at 2.35 to 2.36 Å", "spin_on_each_atom": {"HSE06": 0.011, "DD-PBE0": 0.011, "r²SCAN": 0.011, "PBEsol": 0.01, "PBEsol on the mesh": 0.011}, "spin_in_its_sphere_in_HSE06": {"s": 0.001, "p": 0.002}, "isotropic_a_MHz": {"HSE06": -11.2, "DD-PBE0": -10.8, "r²SCAN": -11.9, "PBEsol": -9.53, "PBEsol on the mesh": -8.95}, "axial_b_MHz": {"HSE06": -0.84, "DD-PBE0": -0.87, "r²SCAN": -0.98, "PBEsol": -0.75, "PBEsol on the mesh": -0.85}, "principal_values_in_HSE06_MHz": [-12.9, -10.6, -10.0], "axis_of_b_in_HSE06": "0.84 -0.47 0.27"}], "agreement_between_methods": {"about": "Each is against HSE06. The overlap is 1 − Σ|s − s′|/Σ(|s| + |s′|) over all atoms, and is 1 where their spins are the same. The counts and the mean are over the shells above that have a principal value of 5 MHz or more in HSE06, and the mean is of the changes' sizes, in the principal value whose axis lies nearest to that of HSE06's largest.", "DD-PBE0": {"overlap_of_the_atoms'_spins": 0.97, "shells_with_the_same_sign_of_a": "8 of 8", "same_strongest_shell": true, "mean_change_in_the_largest_principal_value_percent": 8}, "r²SCAN": {"overlap_of_the_atoms'_spins": 0.97, "shells_with_the_same_sign_of_a": "8 of 8", "same_strongest_shell": true, "mean_change_in_the_largest_principal_value_percent": 14}, "PBEsol": {"overlap_of_the_atoms'_spins": 0.9, "shells_with_the_same_sign_of_a": "8 of 8", "same_strongest_shell": true, "mean_change_in_the_largest_principal_value_percent": 20}}, "host_crystal": {"space_group": "Fd-3m", "primitive_cell_Å": ["0.0000 2.7221 -2.7221", "-2.7221 -2.7221 0.0000", "0.0000 2.7221 2.7221"], "supercell_matrix": [[-3, -6, -3], [-3, 0, 3], [-3, 0, -3]], "nearest_image_Å": 16.3}, "run_times": ["a rough start in PBEsol or PBEsol+U, an HSE06 relaxation, and the couplings in HSE06 and then in the three other methods, and in PBEsol on a mesh, in VASP (217 atoms): 12,651 s on 32 vCPUs (AMD EPYC)."]}